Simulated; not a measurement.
{"material": "amorphous Zr₅₄Ni₄₆", "family": "amorphous metals", "design": {"base": "Zr", "second": "Ni", "second_percent": 46, "third": null, "third_percent": 0, "fourth": null, "fourth_percent": 0}, "nominal_atomic_percent": {"Ni": 46.0, "Zr": 54.0}, "method": "One cell of this glass, which learned potentials quenched from the melt and DFT then relaxed. One cell's values scatter about the glass's. So fast a quench leaves more disorder than a real glass has, and the composition may really crystallise or unmix. VASP then calculated the cells in r²SCAN at one k-point, without spin. A cell counts as relaxed if no force is over 0.15 eV/Å. For the moduli, our DFT code relaxed the atoms of this cell further, to a tolerance of 0.01 eV/Å, in r²SCAN at one k-point, at VASP's volume and with spin treated as in VASP. No atom moved by more than 0.06 Å. Our DFT code then relaxed the atoms again under each of six strains, at ±1%. A cell gives no moduli if an atom then moves by over 0.15 Å. One k-point is coarse for a metal, so a finer mesh could move the moduli either way. The moduli are Voigt's averages, an upper bound. Neighbours are counted within the mean of their solid-angle shells, and their means are over the atoms. The mean bond length averages each kind of bond's median. The formation energy is from the elements' crystals and molecules, whose runs had their own cutoff and k-meshes, with no correction.", "check_against_measurements": {"summary": "Against measurements on amorphous metals, this method's mean error, and its root-mean-square error in a change, were: density 3% high and 9% (31 cases); Young's modulus 9% low and 17% (58 cases, and 2 with no value). Over amorphous materials of all sorts, they were 1% high and 2% for 50 bond lengths, and 1% high and 13% for 53 coordination numbers. No formation energy or thermal conductivity was compared. Magnetisations were compared almost only for alloys rich in Fe, Co and Ni. The spins start parallel, so a dilute alloy can keep a moment here and really be no ferromagnet, as Co₄₅Y₅₅ did, with 0.12 T. Moduli for which DFT relaxed the atoms under strain, as here, weren't compared with measurements. In those that were, a learned potential proposed how the atoms shift, which relaxes them less fully, and so gives stiffer values. So this record's method is probably further below measured moduli, on average, than that comparison shows.", "properties": {"density": {"bar": "missed, with an error in a change of 9%, against a bar of 5.5% and 80% for predicting no change", "least_change_taken_as_resolved": "10%"}, "Young's modulus": {"bar": "unchecked", "least_change_taken_as_resolved": "22%"}}}, "atoms_in_the_cell": {"Ni": 46, "Zr": 54}, "density_g_per_cm3": 7.44, "youngs_modulus_gpa": 75.438, "mean_coordination": 12.1, "mean_bond_length_angstrom": 2.892, "formation_energy_ev_per_atom": -0.288, "bulk_modulus_gpa": 129.264, "shear_modulus_gpa": 26.89, "failures": [], "structure_from_the_learned_potential": {"cubic_cell_side_angstrom": 11.968, "positions_angstrom": {"Ni": [[5.46, 0.731, 8.31], [5.39, 11.896, 0.811], [9.143, 8.456, 0.925], [4.009, 1.449, 6.048], [2.994, 11.135, 5.054], [4.388, 4.911, 8.367], [6.505, 4.498, 11.538], [4.779, 10.181, 3.501], [4.932, 5.393, 1.293], [1.523, 11.176, 0.074], [5.238, 9.719, 11.07], [7.957, 11.741, 7.952], [10.38, 8.159, 4.755], [7.332, 4.982, 4.49], [9.704, 6.037, 1.23], [9.553, 5.746, 8.508], [10.76, 2.799, 6.049], [2.148, 6.874, 10.509], [0.126, 5.321, 2.395], [5.44, 2.754, 9.965], [3.055, 0.921, 0.944], [1.799, 9.113, 6.325], [7.636, 9.099, 10.631], [6.44, 11.965, 2.951], [6.838, 8.523, 5.871], [7.101, 9.865, 3.929], [4.064, 7.614, 0.06], [1.987, 4.754, 8.918], [11.88, 6.037, 9.441], [9.037, 10.807, 0.031], [2.868, 2.504, 11.083], [0.343, 10.301, 7.953], [1.533, 8.474, 0.538], [8.3, 11.924, 4.293], [3.538, 6.671, 4.821], [10.249, 3.157, 8.607], [8.717, 6.742, 6.033], [9.276, 3.156, 3.93], [7.762, 2.474, 11.505], [0.824, 1.532, 0.117], [2.919, 2.791, 4.137], [0.603, 2.496, 7.896], [8.43, 1.516, 6.137], [10.96, 0.223, 1.231], [0.104, 8.429, 9.738], [0.473, 10.191, 2.128]], "Zr": [[5.831, 6.177, 6.297], [7.862, 2.139, 8.819], [9.705, 10.285, 9.223], [9.406, 4.382, 10.884], [0.98, 6.764, 4.951], [11.796, 4.872, 7.173], [11.373, 9.836, 11.78], [6.759, 6.976, 0.14], [7.099, 11.92, 10.785], [4.957, 7.48, 9.494], [6.029, 11.681, 5.815], [3.6, 10.068, 1.097], [2.226, 3.406, 1.535], [7.79, 4.484, 1.924], [2.481, 9.393, 10.119], [9.714, 7.414, 10.583], [2.172, 7.076, 7.87], [8.366, 1.077, 1.59], [9.716, 10.352, 2.728], [0.407, 3.377, 10.339], [8.609, 4.15, 6.557], [8.892, 10.049, 6.026], [2.519, 6.476, 1.972], [3.172, 2.399, 8.561], [4.121, 0.755, 3.331], [8.118, 7.554, 3.479], [0.142, 6.081, 11.93], [10.896, 3.123, 1.456], [0.908, 0.209, 9.652], [11.375, 7.864, 2.431], [0.519, 3.572, 4.197], [6.89, 5.043, 9.135], [5.709, 3.096, 6.855], [7.9, 7.827, 8.19], [11.966, 10.308, 5.158], [3.137, 11.224, 7.579], [1.138, 0.573, 2.665], [6.868, 9.831, 1.287], [5.988, 10.153, 8.513], [11.009, 7.944, 7.383], [6.908, 2.326, 4.127], [4.754, 4.589, 3.618], [5.164, 7.691, 2.975], [2.309, 9.14, 3.583], [10.126, 5.484, 4.17], [4.362, 8.881, 5.993], [2.89, 4.419, 6.22], [5.321, 2.539, 0.816], [3.832, 4.911, 10.987], [10.147, 1.118, 10.867], [4.02, 0.154, 10.536], [10.609, 0.635, 7.456], [10.541, 1.003, 4.199], [1.428, 1.165, 5.857]]}}, "structure_relaxed_by_dft": {"cubic_cell_side_angstrom": 11.939, "positions_angstrom": {"Ni": [[5.501, 0.74, 8.34], [5.34, 11.825, 0.826], [9.114, 8.397, 0.914], [4.086, 1.436, 6.006], [2.925, 11.063, 5.132], [4.407, 4.881, 8.363], [6.532, 4.525, 11.471], [4.837, 10.084, 3.667], [4.905, 5.39, 1.214], [1.524, 11.146, 0.019], [5.201, 9.688, 11.109], [7.926, 11.721, 7.845], [10.435, 8.077, 4.782], [7.325, 5.042, 4.417], [9.659, 6.025, 1.236], [9.492, 5.756, 8.41], [10.735, 2.858, 5.988], [2.055, 6.75, 10.475], [0.157, 5.282, 2.277], [5.516, 2.721, 9.975], [3.052, 0.874, 1.001], [1.75, 9.12, 6.648], [7.618, 9.172, 10.65], [6.424, 0.036, 2.899], [6.732, 8.599, 5.727], [7.252, 9.94, 3.876], [3.951, 7.587, 11.873], [1.96, 4.714, 8.878], [11.746, 5.913, 9.388], [9.039, 10.8, 0.06], [2.927, 2.457, 11.104], [0.135, 10.352, 8.001], [1.514, 8.426, 0.439], [8.266, 0.123, 4.269], [3.515, 6.581, 4.774], [10.277, 3.293, 8.626], [8.711, 6.778, 5.989], [9.125, 3.014, 3.881], [7.807, 2.509, 11.524], [0.839, 1.518, 0.149], [3.06, 2.757, 4.02], [0.64, 2.527, 7.922], [8.382, 1.557, 6.119], [10.951, 0.192, 1.213], [0.018, 8.312, 9.735], [0.6, 10.082, 2.043]], "Zr": [[5.837, 6.137, 6.229], [7.96, 2.133, 8.786], [9.606, 10.31, 9.169], [9.42, 4.37, 10.896], [0.977, 6.747, 4.936], [11.812, 4.872, 7.024], [11.32, 9.779, 11.714], [6.607, 7.049, 0.103], [7.07, 0.037, 10.835], [4.943, 7.4, 9.362], [6.022, 11.538, 5.806], [3.543, 9.946, 1.13], [2.237, 3.362, 1.515], [7.743, 4.511, 1.902], [2.403, 9.321, 9.997], [9.501, 7.399, 10.501], [2.147, 6.972, 7.839], [8.388, 1.125, 1.676], [9.796, 10.372, 2.767], [0.464, 3.403, 10.406], [8.546, 4.186, 6.501], [8.964, 10.04, 5.958], [2.51, 6.504, 1.957], [3.225, 2.415, 8.564], [4.084, 0.603, 3.385], [8.145, 7.566, 3.48], [0.019, 6.214, 11.872], [10.876, 3.103, 1.478], [0.963, 0.278, 9.636], [11.343, 7.841, 2.43], [0.63, 3.584, 4.145], [6.946, 5.048, 9.069], [5.767, 3.05, 6.909], [7.78, 7.918, 8.051], [0.049, 10.317, 5.267], [3.149, 11.247, 7.618], [1.1, 0.511, 2.697], [6.907, 9.84, 1.299], [5.915, 10.173, 8.621], [10.935, 7.904, 7.39], [6.703, 2.375, 4.111], [4.76, 4.633, 3.533], [5.184, 7.67, 3.008], [2.315, 9.109, 3.692], [10.125, 5.348, 4.089], [4.265, 8.752, 6.158], [2.966, 4.357, 6.192], [5.318, 2.522, 0.832], [3.811, 4.891, 10.929], [10.162, 1.138, 10.875], [3.956, 0.112, 10.555], [10.599, 0.701, 7.421], [10.608, 0.995, 4.268], [1.471, 1.205, 5.844]]}}, "run_times": ["tight r²SCAN relaxation in our DFT code, 6 runs (100 atoms): 32 to 87 s each on 16 vCPUs (AMD EPYC, Intel Xeon).", "r²SCAN relaxations in our DFT code at a strain of each sign, 26 runs (100 atoms): 72 to 450 s each on 16 vCPUs (AMD EPYC, Intel Xeon)."]}